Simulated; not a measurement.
{"formula": "Mg2Ir3PdSn4", "space_group": "P-4m2", "property": "optical response and colour of a metal", "method": {"name": "r²SCAN", "program": "dft", "known_error": "In our tests on 21 metals, its reflectance near 633 nm missed the measured one by 4 percentage points in the median, but by 19 to 28 in copper, TiN and AuAl₂, and in an earlier test by 38 in VN."}, "notes": ["The spectrum is that of independent particles, without local fields or spin–orbit coupling. The free electrons' damping isn't calculated, but taken as 0.1 eV. The transitions between bands are smeared by 0.1 eV, and their lifetimes, which would smooth peaks and dips, are left out.", "A reflectance is a flat surface's at normal incidence, and the colour is that of its mirror reflection in daylight. They and ε are means over polarisations. The film is free-standing and has that mean ε, and the sunlight is AM1.5G. The sphere is far smaller than the wavelength, and a value for a range is a mean over photon energy.", "The lowest plasmon is taken as the first energy at which ε₁ rises through zero with an ε₂ under 2, or under 5 if that zero is sharp. The strongest peak of energy loss can lie far higher. Over 8 eV ε₁ often grazes zero, so the plasmon can be many eV wide, and another zero could have counted. Its energy hasn't been tested against measurement."], "structure": {"cell": {"a": 4.183, "c": 11.683}, "sites": [["Mg", "2g", 0, 0.5, 0.273], ["Pd", "1a", 0, 0, 0], ["Ir", "1b", 0.5, 0.5, 0], ["Ir", "2g", 0, 0.5, 0.6426], ["Sn", "1c", 0.5, 0.5, 0.5], ["Sn", "1d", 0, 0, 0.5], ["Sn", "2g", 0, 0.5, 0.8633]], "relaxed_in": "r²SCAN", "starting_structure": "a guess, made by putting other elements into a known structure and scaling its cell"}, "values": {"unscreened_plasma_energy_of_free_electrons_eV": 3.69, "least_unscreened_plasma_energy_over_polarisations_eV": 3.21, "polarisation_of_plasmon_and_onset": "across c", "lowest_plasmon_eV": 15.04, "interband_onset_eV": null, "reflectance_percent": {"450 nm": 54, "550 nm": 58, "633 nm": 59, "650 nm": 59}, "permittivity_at_633_nm": {"ε1": -4.9, "ε2": 23}, "interband_ε2": {"0.5 eV": 60, "0.75 eV": 36, "1 eV": 35, "1.25 eV": 31, "1.5 eV": 24, "2 eV": 22, "3 eV": 9.3, "5 eV": 6.8}, "plasmonic_quality_−ε1/ε2_at_633_nm": 0.22, "colour_CIELAB": {"L*": 81, "a*": -1, "b*": 4, "C*": 4}, "sunlight_absorbed_by_an_opaque_piece_percent": 40, "daylight_through_a_10_nm_film_percent": 24, "width_of_hyperbolic_range_eV": 0.0, "absorption_of_a_small_sphere_in_water_um2_per_um3": {"400 to 700 nm": 19, "700 to 1350 nm": 5.4}, "mean_interband_ε2_from_800_to_2500_nm": 34}, "ground_state": {"method": "r²SCAN", "program": "dft", "energy_above_hull_meV_per_atom": 235, "magnetic_order": "none"}, "notes_on_the_results": {"notes": ["The free electrons' plasma energy is 3.69 eV (3.9 across c and 3.2 along c). The plasmon is given for light polarised across c, where the crystal conducts best. That polarisation's ε₁ first rises through zero at 1.51 eV, but with an ε₂ of 21 that is too damped to count as a plasmon. The lowest zero that is sharp, or has little loss, is the plasmon at 15.04 eV.", "For light polarised across c, the ε₂ of the transitions between bands is already over 1 at 0.3 eV, the lowest energy that is looked at, so no onset is given. A clear window, in which it stays under 1 just above the plasmon, is looked for only where the plasmon lies under 5 eV.", "At 633 nm, depending on the polarisation, it reflects 56% across c and 65% along c, a contrast of 8 points by the unrounded values.", "The absorption of a small sphere of it in water has no strong, clear peak between 0.5 and 5 eV, but rises to 53 μm² per μm³ by 5 eV. The sphere's plasmon needs ε₁ near −3.5 and a small ε₂.", "From 3.39 eV to 4.81 eV, ε₁ is negative for one polarisation and positive for another, and that is the widest of several such stretches. But to count as hyperbolic it has to be larger in size than ε₂ in both, and no such range is 0.05 eV wide. Within that stretch it comes nearest at 4.24 eV, where ε is 1.4 + 7.6i across c and −1.6 + 6.6i along c."]}, "run_times": {"this_property": ["r²SCAN single point with independent-particle optics (10 atoms, 288 k-points, 155 bands, k·p interpolation between the k-points): 3.0 min on 4 vCPUs (AMD EPYC)."]}}